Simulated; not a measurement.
{"formula": "BaPdSb", "space_group": "I4_1md", "property": "optical response and colour of a metal", "method": {"name": "r²SCAN+rVV10", "program": "dft", "known_error": "In our tests on 21 metals, its reflectance near 633 nm missed the measured one by 4 percentage points in the median, but by 19 to 28 in copper, TiN and AuAl₂, and in an earlier test by 38 in VN."}, "notes": ["The spectrum is that of independent particles, without local fields or spin–orbit coupling. The free electrons' damping isn't calculated, but taken as 0.1 eV. The transitions between bands are smeared by 0.1 eV, and their lifetimes, which would smooth peaks and dips, are left out.", "A reflectance is a flat surface's at normal incidence, and the colour is that of its mirror reflection in daylight. They and ε are means over polarisations. The film is free-standing and has that mean ε, and the sunlight is AM1.5G. The sphere is far smaller than the wavelength, and a value for a range is a mean over photon energy. The dip is the lowest clear local minimum from 390 to 750 nm, and its place is only rough.", "The lowest plasmon is taken as the first energy at which ε₁ rises through zero with an ε₂ under 2, or under 5 if that zero is sharp. The strongest peak of energy loss can lie far higher. Over 8 eV ε₁ often grazes zero, so the plasmon can be many eV wide, and another zero could have counted. Its energy hasn't been tested against measurement."], "values": {"unscreened_plasma_energy_of_free_electrons_eV": 3.15, "least_unscreened_plasma_energy_over_polarisations_eV": 2.65, "polarisation_of_plasmon_and_onset": "across c", "lowest_plasmon_eV": 11.66, "interband_onset_eV": null, "reflectance_percent": {"450 nm": 27, "550 nm": 41, "633 nm": 44, "650 nm": 43}, "permittivity_at_633_nm": {"ε1": -0.75, "ε2": 9.0}, "dip_in_reflectance": {"wavelength_nm": 430, "reflectance_percent": 25}, "interband_ε2": {"0.5 eV": 25, "0.75 eV": 19, "1 eV": 14, "1.25 eV": 11, "1.5 eV": 11, "2 eV": 7.8, "3 eV": 6.3, "5 eV": 5.8}, "plasmonic_quality_−ε1/ε2_at_633_nm": 0.08, "colour_CIELAB": {"L*": 70, "a*": -3, "b*": 16, "C*": 16}, "sunlight_absorbed_by_an_opaque_piece_percent": 57, "daylight_through_a_10_nm_film_percent": 49, "width_of_hyperbolic_range_eV": 0.0, "absorption_of_a_small_sphere_in_water_um2_per_um3": {"400 to 700 nm": 22, "700 to 1350 nm": 10}, "mean_interband_ε2_from_800_to_2500_nm": 16}, "structure": {"cell": {"a": 4.684, "c": 15.947}, "sites": [["Ba", "4a", 0, 0, 0], ["Pd", "4a", 0, 0, 0.4143], ["Sb", "4a", 0, 0, 0.5817]], "relaxed_in": "r²SCAN+rVV10", "starting_structure": "a calculated one from the Alexandria database"}, "ground_state": {"method": "r²SCAN+rVV10", "program": "dft", "energy_above_hull_meV_per_atom": 0, "magnetic_order": "none"}, "notes_on_the_results": {"notes": ["The free electrons' plasma energy is 3.15 eV (3.4 across c and 2.6 along c). The plasmon is given for light polarised across c, where the crystal conducts best. That polarisation's ε₁ first rises through zero at 1.22 eV, but with an ε₂ of 6.3 that is too damped to count as a plasmon. The lowest zero that is sharp, or has little loss, is the plasmon at 11.66 eV.", "Up to 8 eV, the mean ε₂ of the transitions between bands has local peaks of 7.2 at 3.2 eV and 5.2 at 7.2 eV. For light polarised across c, the ε₂ of the transitions between bands is already over 1 at 0.3 eV, the lowest energy that is looked at, so no onset is given. A clear window, in which it stays under 1 just above the plasmon, is looked for only where the plasmon lies under 5 eV.", "At 633 nm, by axis, ε is 4.7 + 7.5i across c and −12 + 12i along c. Depending on the polarisation, it reflects 31% across c and 70% along c, a contrast of 39 points.", "Between 0.5 and 5 eV, a small sphere of it in water absorbs with its most prominent peak at 2.56 eV, where its cross-section for each volume is 32 μm² per μm³ and ε is −1.6 + 4.0i for the polarisation that absorbs most. By 5 eV that cross-section has risen further, to 55. The sphere's plasmon needs ε₁ near −3.5 and a small ε₂.", "From 1.22 eV to 2.72 eV, ε₁ is negative for one polarisation and positive for another, and that is the widest of several such stretches. But to count as hyperbolic it has to be larger in size than ε₂ in both, and no such range is 0.05 eV wide. Within that stretch it comes nearest at 2.12 eV, where ε is 6.3 + 7.4i across c and −6.8 + 5.3i along c."]}, "run_times": {"this_property": ["r²SCAN+rVV10 single point with independent-particle optics (6 atoms, 400 k-points, 200-point k-mesh for the optics, 112 bands, k·p interpolation between the k-points): 61 s on 4 vCPUs (AMD EPYC)."]}}